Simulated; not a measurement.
{"molecule": "V(OMe)4", "what": "How tetramethoxovanadium ionises, takes up an electron and breaks into ions, in the gas", "formula": "C4H12O4V", "ligands": {"OMe": "methoxo"}, "about": "Each species is calculated as one molecule in vacuum, in its lowest form found. Molecules are chosen to fill series, and some have never been made.", "series": ["The ions of M(OMe)4, in the gas", "The ions of VX4, in the gas", "The ions of V(OMe)ₙ, in the gas", "Ions by the loss of OMe from M(OMe)4, in the gas", "Ions by the loss of X from VX4, in the gas", "Ions by the loss of OMe from V(OMe)ₙ, in the gas"], "method": {"program": "PySCF 2.15.1, with density fitting. Our own code converges most of its orbitals, by direct minimisation, moves the atoms, and does some of its sums in a faster order.", "structures": "Relaxed in ωB97X-D3(BJ) and def2-TZVP (def2-SVP on C and H past 12 atoms), with core potentials beyond Kr, and with diffuse s and p functions for an anion. Differences of its forces gave the harmonic vibrations. Hirshfeld's charges and spins rest on spherical, spin-restricted Hartree–Fock atoms in their ground configurations, with fractional fillings.", "search": "A neutral's shapes, conformers and spins were searched with the learned potential OrbMol-v2, and then with DFT. Each ion was relaxed in its likely spins, first in def2-SVP, from the neutral's structure, from forms that the potential proposed and, with up to 8 atoms, from stretched and bent ones. It's the lowest form that any start reached, even if its bonds changed. Other isomers weren't searched for, and may lie lower.", "energies": "Differences of single points on those structures, with all electrons and scalar relativity (X2C), in x2c-TZVPPall with diffuse s, p and d functions (on H, x2c-TZVPall with a diffuse s). Each electronic state is the lowest found in ωB97X-D3(BJ), and the other methods start from it. Open shells are unrestricted, and so is a singlet where that was found to lower it. The main method is ωB97M-V, whose VV10 term is added after convergence, and B2GP-PLYP is a double hybrid. Each species has the spin that is lowest in ωB97M-V, unless all three other functionals put another lower. PBE0, and r²SCAN more so, tend to spread a hole or an extra electron too widely, which makes such ions too stable. An anion counts only if it holds its electron, in ωB97M-V and at its own structure, since the energy of one that doesn't depends on the basis.", "shared_terms": "Every method's value includes the same spin–orbit shift, from two-component X2C with Boettger's screening, in a split-valence basis, with 30% exact and 70% non-collinear Slater exchange, whose spin part is scaled where a transition metal's spin would otherwise change. In tests that scaling itself lowered a state by up to 0.14 eV (2% of an ionisation energy), and which states had it isn't recorded. The shift can also miss much of a degenerate level's lowering, which matters most in small radicals of heavy metals. Adiabatic values and thresholds are for 0 K, with the same unscaled zero-point energies. Vertical ones have none. An affinity is positive where the anion lies below the neutral.", "neutrals_whose_search_was_refined_in_PBE0-D3(BJ)_in_dft": ["V(OMe)4", "V(OMe)3", "OCH3"]}, "checks_against_measurements": ["On 24 measured vertical ionisation energies of transition metals' compounds (d⁰ and d¹⁰ halides and oxides, metallocenes and two carbonyls), ωB97M-V is off by a mean of 0.22 eV (2.3%), which passes the limit of 5% that was set beforehand, as do its trends. It had no case like this one, so this counts as unchecked.", "On 23 measured adiabatic ionisation energies of transition metals' compounds (small oxides, carbonyls, Cp compounds and three monofluorides), ωB97M-V is off by a mean of 0.22 eV (2.9%), which passes the limit of 5% that was set beforehand, as do its trends. It had no case like this one, so this counts as unchecked.", "On 36 measured adiabatic electron affinities of transition metals' compounds (mostly oxides and carbonyls, with only two halides), ωB97M-V is off by a mean of 0.20 eV (9.8%), which passes the limit of 12% that was set beforehand, as do its trends. It had no case like this one, so this counts as unchecked.", "On 14 measured vertical detachment energies (two thirds of them of metal halides' closed-shell anions), ωB97M-V is off by a mean of 0.13 eV (2.7%), but that is too few to judge. It gave no value for 1 more. Its mean signed error is -2.0%, and its largest is 0.22 eV. Its differences between related molecules are 17% off, and 5 of the 5 that are clearly not zero have the right sign. The other methods' mean errors are PBE0-D3(BJ) 11.1% on 14, r²SCAN-D4 15.0% on 14, B2GP-PLYP-D3(BJ) 5.4% on 14, CCSD(T) 1.2% on 14.", "On 16 measured thresholds of dissociative ionisation (of halomethanes, three hydrides and three carbonyls), ωB97M-V is off by a mean of 0.25 eV (2.1%), which passes the limit of 3% that was set beforehand, as do its trends. It had no case like this one, so this counts as unchecked.", "Vertical affinities and the other thresholds have no check of their own."], "check_of_the_search": "120 of these molecules, of up to 25 atoms, were drawn at random and calculated again from other starts, with twice the search. Of 63 main-group ones, 59 kept their ionisation energies and adiabatic affinity within 0.05 eV (about 0.5% of an ionisation energy), and in 1 a value changed by over 0.2 eV or only one search found the ion. Of 57 with a transition metal, 54 kept their ionisation energies and adiabatic affinity within 0.05 eV (about 0.5% of an ionisation energy), and in none a value changed by over 0.2 eV or only one search found the ion.", "check_in_a_second_code": "Psi4 1.11 repeated ωB97M-V's single points for 56 small molecules drawn at random, from its own first guess and with no search for the electronic state. Of 99 adiabatic ionisation energies and affinities, 88 agree within 0.02 eV (about 0.2% of an ionisation energy, or 1% of an affinity), and 9 differ by over 0.1 eV. In 8 of those Psi4's total energies are the higher, as they would be if it stopped in a higher state. The median difference is 0.3 meV. ", "ionisation": {"vertical_ionisation_energy": {"eV": {"ωB97M-V": 7.79, "PBE0-D3(BJ)": 7.53, "r²SCAN-D4": 6.92, "B2GP-PLYP-D3(BJ)": 6.72}, "agreement": "They agree on its sign, and span 1.07 eV (14% of ωB97M-V's).", "of_which_eV": {"spin–orbit": 0.0}}, "adiabatic_ionisation_energy": {"eV": {"ωB97M-V": 7.08, "PBE0-D3(BJ)": 6.86, "r²SCAN-D4": 6.39, "B2GP-PLYP-D3(BJ)": 6.22}, "agreement": "They agree on its sign, and span 0.86 eV (12% of ωB97M-V's).", "of_which_eV": {"zero-point": 0.04, "spin–orbit": 0.0}}, "the_ion's_relaxation_from_the_neutral's_structure_in_ωB97M-V_eV": -0.75, "the_orbital_that_is_emptied_in_ωB97M-V": {"percent_on": {"V 3d": 78, "O 2p": 12, "beyond the free atoms' filled and partly filled shells": 5}, "rms_radius_Å": 1.1, "without_that_electron_it_is_a": "singlet"}}, "attachment": {"vertical_electron_affinity": {"eV": {"ωB97M-V": 0.46, "PBE0-D3(BJ)": 0.28, "r²SCAN-D4": 0.09, "B2GP-PLYP-D3(BJ)": 0.11}, "agreement": "They agree on its sign, and span 0.37 eV (80% of ωB97M-V's).", "of_which_eV": {"spin–orbit": 0.0}}, "adiabatic_electron_affinity": {"eV": {"ωB97M-V": 1.41, "PBE0-D3(BJ)": 1.19, "r²SCAN-D4": 0.81, "B2GP-PLYP-D3(BJ)": 1.03}, "agreement": "They agree on its sign, and span 0.60 eV (43% of ωB97M-V's).", "of_which_eV": {"zero-point": 0.13, "spin–orbit": 0.0}}, "anion's_vertical_detachment_energy": {"eV": {"ωB97M-V": 2.17, "PBE0-D3(BJ)": 1.89, "r²SCAN-D4": 1.38, "B2GP-PLYP-D3(BJ)": 1.67}, "agreement": "They agree on its sign, and span 0.79 eV (36% of ωB97M-V's).", "of_which_eV": {"spin–orbit": 0.0}}, "the_ion's_relaxation_from_the_neutral's_structure_in_ωB97M-V_eV": -0.82, "the_extra_electron's_orbital_in_the_relaxed_anion_in_ωB97M-V": {"percent_on": {"V 3d": 71, "O 2p": 23}, "rms_radius_Å": 1.3, "without_that_electron_it_is_a": "doublet"}}, "breaking": {"a_threshold_is": "The least energy that an electron has to bring, for two parts at rest in their lowest forms. An ion can appear later than that, since no barrier or rate of breaking is calculated, and attachment happens only at the molecule's resonances, which aren't calculated either. A negative threshold means that the step gives out energy. To break a bond into neutrals or an ion pair, an electron usually has to excite the molecule first, which can take several eV more than the energy given. Only the breaks that are listed were calculated, and another, such as one within a ligand or the loss of H2 or HX, may need less.", "breaks": [{"parts": [{"species": "V(OMe)3", "name": "trimethoxovanadium", "spins": {"V(OMe)3": "triplet", "V(OMe)3⁺": "doublet", "V(OMe)3⁻": "quartet"}, "in_ωB97M-V_eV": {"adiabatic ionisation energy": 6.75, "adiabatic electron affinity": 0.8}}, {"species": "OCH3", "name": "methoxy radical", "spins": {"OCH3": "doublet", "OCH3⁺": "singlet", "OCH3⁻": "singlet"}, "in_ωB97M-V_eV": {"adiabatic ionisation energy, to OCH3⁺ (rearranged)": 7.17, "adiabatic electron affinity": 1.46}, "notes": ["OCH3⁺ has 1 stretched or broken C–H bond (1.89 Å) and 1 new O–H contact at a bonding distance (0.98 Å).", "In the search's def2-SVP, the lowest form with the neutral's bonds is a triplet 3.5 eV higher, which may not be a minimum."]}], "thresholds": [{"bond dissociation energy at 0 K": "V(OMe)4 → V(OMe)3 + OCH3", "eV": {"ωB97M-V": 3.36, "PBE0-D3(BJ)": 3.36, "r²SCAN-D4": 3.72, "B2GP-PLYP-D3(BJ)": 3.72}, "agreement": "They agree on its sign, and span 0.36 eV (11% of ωB97M-V's).", "of_which_eV": {"zero-point": -0.19, "spin–orbit": 0.0}}, {"dissociative ionisation": "e⁻ + V(OMe)4 → V(OMe)3⁺ + OCH3 + 2 e⁻", "eV": {"ωB97M-V": 10.1, "PBE0-D3(BJ)": 9.94, "r²SCAN-D4": 9.92, "B2GP-PLYP-D3(BJ)": 9.94}, "agreement": "They agree on its sign, and span 0.18 eV (2% of ωB97M-V's).", "of_which_eV": {"zero-point": -0.13, "spin–orbit": 0.0}, "dissociation_energy_of_V(OMe)4⁺_into_these_in_ωB97M-V_eV": 3.02}, {"dissociative ionisation": "e⁻ + V(OMe)4 → V(OMe)3 + OCH3⁺ (rearranged) + 2 e⁻", "eV": {"ωB97M-V": 10.53, "PBE0-D3(BJ)": 10.72, "r²SCAN-D4": 11.16, "B2GP-PLYP-D3(BJ)": 10.89}, "agreement": "They agree on its sign, and span 0.63 eV (6% of ωB97M-V's).", "of_which_eV": {"zero-point": -0.08, "spin–orbit": 0.0}, "dissociation_energy_of_V(OMe)4⁺_into_these_in_ωB97M-V_eV": 3.45}, {"dissociative attachment": "e⁻ + V(OMe)4 → V(OMe)3⁻ + OCH3", "eV": {"ωB97M-V": 2.55, "PBE0-D3(BJ)": 2.6, "r²SCAN-D4": 3.12, "B2GP-PLYP-D3(BJ)": 3.05}, "agreement": "They agree on its sign, and span 0.57 eV (22% of ωB97M-V's).", "of_which_eV": {"zero-point": -0.29, "spin–orbit": 0.0}, "dissociation_energy_of_V(OMe)4⁻_into_these_in_ωB97M-V_eV": 3.97}, {"dissociative attachment": "e⁻ + V(OMe)4 → V(OMe)3 + OCH3⁻", "eV": {"ωB97M-V": 1.9, "PBE0-D3(BJ)": 1.98, "r²SCAN-D4": 2.34, "B2GP-PLYP-D3(BJ)": 2.22}, "agreement": "They agree on its sign, and span 0.44 eV (23% of ωB97M-V's).", "of_which_eV": {"zero-point": -0.22, "spin–orbit": 0.0}, "dissociation_energy_of_V(OMe)4⁻_into_these_in_ωB97M-V_eV": 3.31}, {"ion pair": "e⁻ + V(OMe)4 → V(OMe)3⁺ + OCH3⁻ + e⁻", "eV": {"ωB97M-V": 8.64, "PBE0-D3(BJ)": 8.57, "r²SCAN-D4": 8.53, "B2GP-PLYP-D3(BJ)": 8.44}, "agreement": "They agree on its sign, and span 0.20 eV (2% of ωB97M-V's).", "of_which_eV": {"zero-point": -0.16, "spin–orbit": 0.0}}]}], "notes": ["In ωB97M-V the lowest dissociative ionisation here is e⁻ + V(OMe)4 → V(OMe)3⁺ + OCH3 + 2 e⁻, at 10.10 eV. It's the lowest in the other methods too.", "In ωB97M-V the lowest dissociative attachment here is e⁻ + V(OMe)4 → V(OMe)3 + OCH3⁻, at 1.90 eV. It's the lowest in the other methods too."]}, "structures": [{"species": "V(OMe)4", "spin": "doublet", "⟨S²⟩_in_ωB97M-V": 0.76, "in_ωB97X-D3(BJ)": {"parts": [{"part": "V", "count": 1, "Hirshfeld_charge_e": 0.56, "Hirshfeld_spin": 0.93}, {"part": "OMe", "count": 4, "distances_Å": {"V–O": 1.772}, "Hirshfeld_charge_e": -0.14, "Hirshfeld_spin": 0.02}], "angles_degrees": {"O–V–O": [107, 108, 110, 111]}, "zero_point_energy_eV": 4.575, "atoms_Å": "V 0.000 0.000 0.000; C 0.359 -1.252 -2.509; O 0.442 -0.085 -1.714; H -0.678 -1.415 -2.850; H 0.693 -2.144 -1.950; H 1.005 -1.130 -3.395; C 0.275 -1.761 2.191; O 0.668 -1.382 0.886; H -0.821 -1.709 2.311; H 0.746 -1.104 2.943; H 0.601 -2.798 2.377; C -2.588 1.111 -0.221; O -1.770 0.002 0.097; H -3.580 0.970 0.239; H -2.155 2.053 0.159; H -2.717 1.196 -1.315; C 1.996 1.917 0.570; O 0.665 1.468 0.736; H 2.681 1.343 1.219; H 2.328 1.811 -0.478; H 2.054 2.981 0.852"}}, {"species": "V(OMe)4⁺", "spin": "singlet", "spins_relaxed": ["singlet", "triplet"], "starts_relaxed": {"by the learned potential": 38, "by DFT": 4}, "in_ωB97X-D3(BJ)": {"parts": [{"part": "V", "count": 1, "Hirshfeld_charge_e": 0.73}, {"part": "OMe", "count": 4, "distances_Å": {"V–O": 1.692}, "Hirshfeld_charge_e": 0.07}], "angles_degrees": {"O–V–O": [109, 110]}, "zero_point_energy_eV": 4.618, "atoms_Å": "V 0.000 0.000 0.000; C 1.933 0.618 -2.124; O 1.250 0.738 -0.870; H 2.998 0.441 -1.918; H 1.511 -0.219 -2.699; H 1.808 1.564 -2.671; C 1.887 -1.052 1.990; O 0.648 -0.890 1.285; H 2.187 -2.106 1.909; H 2.653 -0.396 1.551; H 1.717 -0.789 3.043; C -1.690 1.577 1.817; O -1.035 1.197 0.600; H -1.344 2.585 2.088; H -1.446 0.857 2.612; H -2.773 1.589 1.632; C -2.123 -1.127 -1.693; O -0.863 -1.045 -1.014; H -1.924 -1.217 -2.770; H -2.646 -2.023 -1.330; H -2.715 -0.223 -1.489"}}, {"species": "V(OMe)4⁻", "spin": "triplet", "⟨S²⟩_in_ωB97M-V": 2.01, "spins_relaxed": ["singlet", "triplet"], "electronic_energies_of_other_low_spins_over_this_one_eV": {"singlet": {"ωB97M-V": 0.52, "PBE0-D3(BJ)": 0.55, "r²SCAN-D4": 0.64, "B2GP-PLYP-D3(BJ)": 0.6, "note": "This is a mixture of spins (⟨S²⟩ is 0.97 in ωB97M-V), so the pure singlet's gap may differ much. It's probably about twice as large."}}, "starts_relaxed": {"by the learned potential": 38, "by DFT": 4}, "in_ωB97X-D3(BJ)": {"parts": [{"part": "V", "count": 1, "Hirshfeld_charge_e": 0.45, "Hirshfeld_spin": 1.78}, {"part": "OMe", "count": 4, "distances_Å": {"V–O": 1.888}, "Hirshfeld_charge_e": -0.36, "Hirshfeld_spin": 0.06}], "angles_degrees": {"O–V–O": [106, 107, 115]}, "zero_point_energy_eV": 4.441, "atoms_Å": "V 0.000 0.000 0.000; C 0.697 -0.981 -2.607; O 0.920 0.002 -1.648; H -0.310 -0.899 -3.077; H 0.774 -2.008 -2.188; H 1.441 -0.907 -3.430; C -0.317 -2.064 1.968; O 0.239 -1.720 0.740; H -1.416 -1.902 1.998; H 0.117 -1.482 2.812; H -0.139 -3.138 2.195; C -2.370 1.489 -0.629; O -1.859 0.297 -0.127; H -3.478 1.509 -0.548; H -1.986 2.378 -0.084; H -2.124 1.640 -1.705; C 2.088 1.533 1.241; O 0.719 1.413 1.024; H 2.486 0.735 1.908; H 2.673 1.485 0.297; H 2.327 2.504 1.726"}}], "run_times": ["ωB97X-D3(BJ) relaxations of a neutral species, with its vibrations, and its single points in four functionals and with spin–orbit coupling, and its ions at that structure, its Hartree–Fock orbitals and its dipole in small fields, in PySCF, 2 runs (16 to 21 atoms): 2,228 to 2,878 s each on 8 vCPUs (AMD EPYC).", "search over the ions' shapes, conformers and spins, with the learned potential OrbMol-v2, 3 runs (5 to 21 atoms): 34 to 130 s each on 4 vCPUs (AMD EPYC).", "ωB97X-D3(BJ) relaxations of a cation, with its vibrations, and its single points in four functionals and with spin–orbit coupling, in PySCF, 2 runs (16 to 21 atoms): 1,165 to 2,060 s each on 8 vCPUs (AMD EPYC).", "ωB97X-D3(BJ) relaxations of an anion, with its vibrations, and its single points in four functionals and with spin–orbit coupling, in PySCF, 2 runs (16 to 21 atoms): 2,452 to 3,100 s each on 8 vCPUs (AMD EPYC).", "ωB97X-D3(BJ) relaxations of a neutral species, with its vibrations, and its single points in four functionals and with spin–orbit coupling, and its ions at that structure, its Hartree–Fock orbitals and its dipole in small fields, in PySCF (5 atoms): 64 s on 4 vCPUs (AMD EPYC).", "ωB97X-D3(BJ) relaxations of a cation, with its vibrations, and its single points in four functionals and with spin–orbit coupling, in PySCF (5 atoms): 71 s on 4 vCPUs (AMD EPYC).", "ωB97X-D3(BJ) relaxations of an anion, with its vibrations, and its single points in four functionals and with spin–orbit coupling, in PySCF (5 atoms): 70 s on 4 vCPUs (AMD EPYC)."]}